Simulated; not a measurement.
{"formula": "K3Cu2CrCl9", "space_group": "C2/m", "property": "relaxed structure and formation energy", "method": {"name": "r²SCAN+U (U = 3 eV on Cu and 1 eV on Cr)", "program": "dft", "known_error": "On oxides, oxysalts and halides of mono- and divalent Cu in our tests, each left out of the fit of its elements' energies, it missed measured formation enthalpies by 0.02 eV per atom on average. Its competing phases and elements may have used any of our builds. Put on one zero, their energies agreed within 0.13 meV per atom in nine of ten, but about one magnetic run in fifty ended in another state."}, "notes": ["A learned potential took the relaxation's first steps, and DFT finished it. No distortion of lower symmetry was looked for, except any that an order of spins or orbitals brings, so the crystal may be unstable against one.", "The hull is built from a list of measured and predicted phases of these elements, in the same method. Most of those were relaxed by a learned potential and then loosely by DFT, which in a few left the potential's cell as it was.", "The energies of the metals with a U, and of O₂, F₂ and Cl₂, each have a shift that is fitted to measured formation enthalpies.", "A label such as K1 counts that element's sites, in the structure's order.", "The formation energy is relative to bcc K, Cu's fitted energy, Cr's fitted energy and Cl₂'s fitted energy.", "Our list of phases has no other structure of this formula, so none was compared.", "r²SCAN+U can choose the wrong magnetic order, or give one to a crystal that really has none."], "caution": "Some of these results are doubtful; see the notes after them.", "values": {"formation_energy_eV_per_atom": -1.509, "energy_above_hull_meV_per_atom": 33, "band_gap_eV": 0.0, "states_at_fermi_level_per_eV_per_atom": 0.06, "unenhanced_sommerfeld_coefficient_mJ_per_K2_per_mol_of_atoms": 0.13, "density_g_per_cm3": 2.85, "volume_Å3_per_atom": 23.92, "magnetic_order": "ferromagnetic", "kind_of_order_is_decided_in_this_method": false, "net_moment_μB_per_formula_unit": 4.0, "dimensions_of_bonding": 3, "is_polar": false, "nearest_neighbours_Å": {"Cu–Cl": 2.26, "Cr–Cl": 2.35, "K–Cl": 3.2}, "neighbours": {"K1": "10 Cl (4 at 3.26, 4 at 3.43 and 2 at 3.64 Å) [2 more Cl at 4.15 Å]", "K2": "12 Cl at 3.20 to 3.67 Å [distorted KCl₁₂ cuboctahedron]", "Cu": "6 Cl (4 at 2.26 to 2.37 and 2 at 3.08 Å)", "Cr": "6 Cl (4 at 2.35 and 2 at 2.41 Å) [CrCl₆ octahedron]", "Cl1 and Cl2": "2 Cu at 2.26 to 2.37 Å (180° apart) and 4 K at 3.38 to 3.64 Å", "Cl3": "1 Cu at 2.29 Å, 1 Cr at 2.41 Å (Cu–Cl–Cr 148°) and 3 K (1 at 3.20 and 2 at 3.67 Å)", "Cl4": "1 Cr at 2.35 Å, 1 Cu at 3.08 Å and 4 K at 3.24 to 3.64 Å"}, "shortest_distances_of_other_pairs_Å": {"K–Cu": 3.97}, "lowest_mixture_of_other_formulas": [{"formula": "K3CrCl6", "space_group": "P2_1/c", "share_of_atoms": 0.667, "formation_energy_eV_per_atom": -1.947, "structure_is_by_analogy": true}, {"formula": "Cu13Cl15", "space_group": "Cm", "share_of_atoms": 0.17, "formation_energy_eV_per_atom": -0.716, "structure_is_by_analogy": true}, {"formula": "CuCl2", "space_group": "C2/m", "share_of_atoms": 0.164, "formation_energy_eV_per_atom": -0.75, "structure_is_from": "the Materials Project"}], "energy_above_that_mixture_meV_per_atom": 33}, "structure": {"cell": {"a": 11.631, "b": 7.273, "c": 8.563, "beta": 97.77}, "sites": [["K", "2a", 0, 0, 0], ["K", "4i", 0.3324, 0, 0.329], ["Cu", "4i", 0.32, 0, 0.8633], ["Cr", "2c", 0, 0, 0.5], ["Cl", "2b", 0, 0.5, 0], ["Cl", "4e", 0.25, 0.25, 0], ["Cl", "4i", 0.1968, 0, 0.6303], ["Cl", "8j", 0.0533, 0.2278, 0.3295]], "relaxed_in": "r²SCAN+U (U = 3 eV on Cu and 1 eV on Cr)", "before_relaxation": {"source": "a calculated one from the Alexandria database", "space_group": "P-3m1", "cell": {"a": 6.932, "c": 8.514}, "sites": [["K", "1a", 0, 0, 0], ["K", "2d", "1/3", "2/3", 0.3305], ["Cu", "2d", "1/3", "2/3", 0.8492], ["Cr", "1b", 0, 0, 0.5], ["Cl", "3e", 0.5, 0, 0], ["Cl", "6i", 0.1625, 0.8375, 0.661]]}}, "notes_on_the_results": {"notes": ["The states at the Fermi level are averaged over about 0.1 eV. Its bands overlap so little that this average may be what gives it most of them, so they and the Sommerfeld coefficient are only rough.", "The crystal's relaxation began in space group P-3m1 with 15 atoms in the primitive cell, and didn't keep that symmetry.", "Through its 6 Cl, Cu shares corners with 3 Cu (Cu–Cl–Cu 180°) and 3 Cr. Through its 6 Cl, Cr shares corners with 6 Cu. That count leaves out K.", "The magnetic order is undecided, since the lowest states are too close to rank with confidence.", "The gap depends on the order: in r²SCAN+U and on the same k-points, another state, with opposed spins and no net moment, has a gap of 0.28 eV.", "Occupations of the d shells' natural orbitals, out of 1 for each spin, with U = 1 eV on Cr and 3 eV on Cu: Cu, majority 1.00 × 2, 0.99 × 3 and minority 1.00 × 3, 0.98, 0.72; Cr, majority 0.99 × 3, 0.40, 0.35 and minority 0.27, 0.23, 0.08 × 3.", "The electrons with a U may settle in several states, and this is the lowest that a search found in this cell.", "It has no gap, as the valence and conduction bands overlap, by at least 0.04 eV.", "The crystal comes out as a metal with its U, which suits insulators: a U favours moments, and an order of charges or orbitals that would open a gap can be missed."]}, "run_times": {"relaxation_and_ground_state": ["The learned potential PET-OMat, first guess at the structure, which DFT may not use (15 atoms): 11 s on 4 vCPUs (AMD EPYC).", "r²SCAN+U single point, 17 runs (15 atoms): from 16 s (36 k-points, spin-polarised, light settings) to 1.9 min (36 k-points, spin-polarised) on 4 vCPUs (Intel Xeon), summing to 12 min.", "r²SCAN+U single point, 41 runs (spin-polarised): from 5 s (15 atoms, 64 k-points, light settings) to 2.1 min (30 atoms, 144 k-points) on 16 vCPUs, summing to 26 min.", "r²SCAN+U search for the lowest filling of the orbitals, 3 runs (spin-polarised, light settings): from 63 s (15 atoms, 9 k-points) to 3.2 min (60 atoms, 2 k-points) on 4 vCPUs (Intel Xeon), summing to 5.6 min.", "r²SCAN+U relaxation, 9 runs (spin-polarised): from 19 s (15 atoms, 144 k-points, 5 steps) to 9.4 min (60 atoms, 72 k-points, 4 steps) on 16 vCPUs (Intel Xeon), summing to 20 min.", "r²SCAN+U single point, 2 runs (15 atoms): 21 s (72 k-points, light settings) and 80 s (30 k-points, spin-polarised) on 4 vCPUs (Intel Xeon).", "r²SCAN+U single point, 2 runs (30 atoms, 36 k-points, spin-polarised, light settings): 47 to 48 s each on 16 vCPUs (Intel Xeon).", "r²SCAN+U single point with band energies, 4 runs (15 atoms, 245 k-points, spin-polarised): from 23 s (bands at 176 k-points) to 41 s (bands at 28 k-points) on 16 vCPUs, summing to 2.1 min.", "Together these used 14 vCPU-hours."]}}